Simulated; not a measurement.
{"formula": "Cs2Hg2PtBr8", "space_group": "C2/m", "property": "electric field gradients and quadrupole couplings", "method": {"name": "r²SCAN+rVV10", "program": "dft", "known_error": "These runs use's own PAW data, which differ from the ground state's."}, "notes": ["The gradients are for atoms at rest. Vzz is the tensor's principal value of largest size. A coupling is the size of eQVzz/h, for the isotope's tabulated quadrupole moment Q (Stone, IAEA, INDC(NDS)-0833, 2021). A site's number counts its element's sites in the structure's order.", "Spin–orbit coupling is left out, which can move the gradients at and beside Hg and Pt. In our tests it moved some heavy elements' by next to nothing, and Bi's in Bi₂Se₃ by over half.", "We haven't compared a gradient at Hg with measurement, so the known error doesn't cover it.", "The remaining notes are on the crystal's structure and ground state.", "In our tests on compounds of Rh, Ir, Pd, Pt or Au with oxygen or a halogen, the gap in r²SCAN+rVV10 was typically 30 to 50% narrower than HSE06's, which may itself be too wide.", "With spin–orbit coupling a gap in r²SCAN+rVV10 is usually too narrow, so it needn't be nearer the real one than the gap without."], "values": {"sites": {"Cs": {"Vzz_1e21_V_per_m2": -5.52, "asymmetry": 0.7, "isotope": "133Cs", "quadrupole_coupling_size_MHz": 0.458, "highest_NQR_line_MHz": 0.093}, "Hg": {"Vzz_1e21_V_per_m2": -46.7, "asymmetry": 0.28, "Vzz_axis": "towards a neighbouring Br", "isotope": "201Hg", "quadrupole_coupling_size_MHz": 437, "highest_NQR_line_MHz": 221}, "Pt": {"Vzz_1e21_V_per_m2": null}, "Br1": {"Vzz_1e21_V_per_m2": 46.5, "asymmetry": 0.02, "isotope": "79Br", "quadrupole_coupling_size_MHz": 347, "highest_NQR_line_MHz": 173}, "Br2": {"Vzz_1e21_V_per_m2": 46.2, "asymmetry": 0.11, "isotope": "79Br", "quadrupole_coupling_size_MHz": 345, "highest_NQR_line_MHz": 173}, "Br3": {"Vzz_1e21_V_per_m2": 37.7, "asymmetry": 0.33, "isotope": "79Br", "quadrupole_coupling_size_MHz": 281, "highest_NQR_line_MHz": 143}}}, "structure": {"cell": {"a": 12.356, "b": 7.148, "c": 10.469, "beta": 111.46}, "sites": [["Cs", "4i", 0.3891, 0, 0.1695], ["Hg", "4i", 0.1288, 0, 0.3979], ["Pt", "2a", 0, 0, 0], ["Br", "4i", 0.0873, 0, 0.692], ["Br", "4i", 0.3442, 0, 0.5071], ["Br", "8j", 0.1281, 0.24, 0.1444]], "relaxed_in": "r²SCAN+rVV10", "starting_structure": "a calculated one, made by putting other elements into a structure from the Materials Project or the Crystallography Open Database and relaxing it with the learned potential PET-OMat"}, "ground_state": {"method": "r²SCAN+rVV10", "program": "dft", "energy_above_hull_meV_per_atom": 21, "magnetic_order": "none"}, "notes_on_the_results": {"notes": ["In 10²¹ V/m², Vzz comes out as −15.7 (asymmetry 0.02) at Pt. That isn't given as a value, since it's what is left of large parts that cancel, on which our codes have disagreed."]}, "run_times": {"this_property": ["r²SCAN+rVV10 single point with electric field gradients (13 atoms, 96 k-points): 52 s on 4 vCPUs (Intel Xeon)."]}}